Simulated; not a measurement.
{"formula": "MnVSe4", "space_group": "C2/m", "property": "band gap", "method": {"name": "HSE06, without phonons or spin–orbit coupling", "program": "dft", "known_error": "In our tests HSE06 left no gap in two magnets that are measured to have one of about 1 eV or more."}, "notes": ["The calculation keeps the crystal's symmetry, so it could miss a gap that needs orbitals or charges to order, or atoms to pair.", "The remaining notes are on the crystal's structure and ground state.", "Without a U, r²SCAN+rVV10 can turn an insulating sulfide or selenide with moments into a metal, as r²SCAN did GaV₄S₈ in our tests, though most such metals had no gap in HSE06 either.", "r²SCAN+rVV10 can give a metal moments that are too large, or that the real one lacks, and can choose the wrong order."], "structure": {"cell": {"a": 13.204, "b": 3.461, "c": 6.166, "beta": 118.14}, "sites": [["Mn", "2a", 0, 0, 0], ["V", "2d", 0, 0.5, 0.5], ["Se", "4i", 0.1247, 0, 0.455], ["Se", "4i", 0.376, 0, 0.04]], "relaxed_in": "r²SCAN+rVV10", "starting_structure": "a calculated one from the Alexandria database"}, "values": {"band_gap_eV": 0.0}, "ground_state": {"method": "r²SCAN+rVV10", "program": "dft", "energy_above_hull_meV_per_atom": 6, "band_gap_eV": 0.0, "magnetic_order": "ferromagnetic"}, "notes_on_the_results": {"notes": ["Neither spin has a gap at the Fermi level in HSE06."]}, "run_times": {"this_property": ["HSE06 single point with band energies, 2 runs (6 atoms, 135 k-points, bands at 8 k-points, spin-polarised): 55 to 57 s each on 16 vCPUs (AMD EPYC).", "PBEsol+U single point, 6 runs (6 atoms, 36 k-points, spin-polarised): 6 to 9 s each on 4 vCPUs (AMD EPYC), summing to 45 s.", "PBEsol+U search for the lowest filling of the orbitals (6 atoms, 36 k-points, spin-polarised, light settings): 89 s on 4 vCPUs (AMD EPYC).", "Together these used 39 vCPU-minutes."]}}